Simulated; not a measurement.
{"formula": "Bi4SnTe7", "space_group": "P-3m1", "property": "electric field gradients and quadrupole couplings", "method": {"name": "r²SCAN+rVV10", "program": "dft", "known_error": "In our tests on 74 crystals, 83 quadrupole couplings of various elements lay typically 10% from the measured ones, and within 25% four times in five, though small ones can be far off."}, "notes": ["The gradients are for atoms at rest. Vzz is the tensor's principal value of largest size. A coupling is the size of eQVzz/h, for the isotope's tabulated quadrupole moment Q (Stone, IAEA, INDC(NDS)-0833, 2021, and for Bi arXiv:2503.19488). A site's number counts its element's sites in the structure's order. The gradients are calculated with harder PAW data than usual, which can change the gradients at elements other than Bi by about a tenth.", "Spin–orbit coupling is left out, which can move the gradients at and beside Bi, Sn and Te. In our tests it moved some heavy elements' by next to nothing, and Bi's in Bi₂Se₃ by over half.", "The remaining notes are on the crystal's structure and ground state.", "Without spin–orbit coupling, the gap in r²SCAN+rVV10 of a compound of Pb, Bi or Po can be far wider than the real one, as it is in PbTe and Bi₂Te₃.", "With spin–orbit coupling a gap in r²SCAN+rVV10 is usually too narrow, so it needn't be nearer the real one than the gap without."], "structure": {"cell": {"a": 4.407, "c": 24.581}, "sites": [["Bi", "2d", "1/3", "2/3", 0.159], ["Bi", "2d", "1/3", "2/3", 0.4172], ["Sn", "1a", 0, 0, 0], ["Te", "1b", 0, 0, 0.5], ["Te", "2c", 0, 0, 0.2281], ["Te", "2d", "1/3", "2/3", 0.6522], ["Te", "2d", "1/3", "2/3", 0.9247]], "relaxed_in": "r²SCAN+rVV10", "starting_structure": "a calculated one from the Materials Project"}, "values": {"sites": {"Bi1": {"Vzz_1e21_V_per_m2": 1.58, "asymmetry": 0.0, "Vzz_axis": "along c", "isotope": "209Bi", "quadrupole_coupling_size_MHz": 16.1, "highest_NQR_line_MHz": 2.69}, "Bi2": {"Vzz_1e21_V_per_m2": 3.01, "asymmetry": 0.0, "Vzz_axis": "along c", "isotope": "209Bi", "quadrupole_coupling_size_MHz": 30.8, "highest_NQR_line_MHz": 5.13}, "Sn": {"Vzz_1e21_V_per_m2": 0.67, "asymmetry": 0.0}, "Te1": {"Vzz_1e21_V_per_m2": 9.77, "asymmetry": 0.0}, "Te2": {"Vzz_1e21_V_per_m2": -4.99, "asymmetry": 0.0}, "Te3": {"Vzz_1e21_V_per_m2": -4.77, "asymmetry": 0.0}, "Te4": {"Vzz_1e21_V_per_m2": 7.11, "asymmetry": 0.0}}}, "ground_state": {"method": "r²SCAN+rVV10", "program": "dft", "energy_above_hull_meV_per_atom": 1, "magnetic_order": "none"}, "notes_on_the_results": {"notes": ["By Löwdin's projections, Bi1's p orbital along the axis of Vzz holds 0.87 electrons, and the two across it 0.88 each on average; Bi2's p orbital along the axis of Vzz holds 0.86 electrons, and the two across it 0.87 each on average. These counts move charge from anions to cations, so they compare only between sites with like neighbours, and to about 0.03 electron. So small an imbalance says little about the gradient."]}, "run_times": {"this_property": ["r²SCAN+rVV10 single point with electric field gradients (12 atoms, 144 k-points, 800 eV cutoff): 48 s on 4 vCPUs (AMD EPYC).", "r²SCAN+rVV10 single point (12 atoms, 144 k-points): 25 s on 4 vCPUs (AMD EPYC).", "Together these used 4.9 vCPU-minutes."]}}